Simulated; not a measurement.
{"formula": "Sr2VF7", "space_group": "P2_1/c", "property": "band gap and magnetic moments under pressure", "method": {"name": "r²SCAN+U (U = 1 eV on V), from cells of slightly less and more volume with the shape and atoms relaxed, at 0 K", "program": "dft", "known_error": "In our tests of r²SCAN on nine mostly stiff crystals without moments, the gap's dE/d ln V was on average 1.0 eV from the measured one and its dE/dP 7 meV per GPa, though a soft crystal's error per GPa can be many times that, and those tests say nothing of a magnet's slopes."}, "notes": ["The remaining notes are on the crystal's structure and ground state.", "In our tests on five chlorides and bromides, the gap in r²SCAN with a U was up to 1.5 eV too narrow. We have tested no fluoride, whose gap may be several eV too narrow.", "r²SCAN+U can choose the wrong magnetic order, or give one to a crystal that really has none."], "caution": "Some of these results are doubtful; see the notes after them.", "structure": {"cell": {"a": 5.375, "b": 12.08, "c": 8.149, "beta": 90.5}, "sites": [["Sr", "4e", 0.2368, 0.0609, 0.3206], ["Sr", "4e", 0.2353, 0.7187, 0.4499], ["V", "4e", 0.2815, 0.126, 0.7807], ["F", "4e", 0.0215, 0.1056, 0.594], ["F", "4e", 0.0223, 0.248, 0.3009], ["F", "4e", 0.1935, 0.1311, 0.0174], ["F", "4e", 0.2071, 0.5363, 0.2831], ["F", "4e", 0.4002, 0.5739, 0.6274], ["F", "4e", 0.4854, 0.2328, 0.2928], ["F", "4e", 0.4877, 0.1062, 0.5765]], "relaxed_in": "r²SCAN+U (U = 1 eV on V)", "starting_structure": "a guess, made by putting other elements into another crystal's structure, and relaxing or resizing it with learned potentials"}, "values": {"gap_slope_with_pressure_meV_per_GPa": 4.9, "gap_slope_with_log_volume_eV": -0.39, "least_direct_gap_slope_with_log_volume_eV": -0.5, "log_moment_slope_with_log_volume": 0.03, "hydrostatic_bulk_modulus_GPa": 80.4}, "ground_state": {"method": "r²SCAN+U", "program": "dft", "energy_above_hull_meV_per_atom": 0, "band_gap_eV": 2.65, "magnetic_order": "ferromagnetic", "kind_of_order_is_decided_in_this_method": false}, "notes_on_the_results": {"notes": ["With 2% less and more volume (steps of 0.02 in ln V), and the shape and atoms relaxed, in the same magnetic order, the pressure changes by +1.69 and −1.53 GPa, which is a bulk modulus of 80.4 GPa. Each 1% of volume changes a by 0.45%, b by 0.25% and c by 0.30%, and the angles too.", "The r²SCAN+U gap changes by +8 meV when squeezed and by −8 meV when stretched, so dE/d ln V is −0.39 eV and dE/dP is 4.9 meV per GPa.", "The least direct gap changes by +10 meV when squeezed and by −10 meV when stretched, so its dE/d ln V is −0.50 eV and its dE/dP is 6.3 meV per GPa.", "The integral of the spin density's size, which is 0.21 μB per atom, changes by −0.06% when squeezed and by +0.05% when stretched, so d ln m/d ln V is 0.03. The net moment doesn't change.", "A slope of under 1 eV in the volume is within the method's error, so even its sign is unsure.", "The remaining notes are on the crystal's structure and ground state.", "The magnetic order is undecided, since the lowest states are too close to rank with confidence.", "The gap depends on the order: in r²SCAN+U and on the same k-points, another state, with opposed spins and no net moment, has a gap that is 0.08 eV wider."]}, "run_times": {"this_property": ["r²SCAN+U relaxation in a fixed cell, 9 runs (40 atoms, 84 k-points, spin-polarised): from 63 s (3 steps) to 5.4 min (2 steps) on 16 vCPUs, summing to 25 min.", "r²SCAN+U single point with band energies, 3 runs (40 atoms, 84 k-points, bands at 35 k-points, spin-polarised): 88 s to 2.0 min each on 16 vCPUs (Intel Xeon), summing to 5.3 min.", "Together these used 8.0 vCPU-hours."]}}